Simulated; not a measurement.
{"formula": "Sn2O(CO3)", "space_group": "P2_12_12_1", "property": "core-level shift in X-ray photoemission", "of": {"line": "C 1s", "reference": "graphite, in space group 194"}, "method": {"name": "r²SCAN without spin–orbit coupling, with a core electron taken out of one atom in a supercell of 56 atoms, and the valence electrons relaxed (ΔSCF). Our own script subtracts the reference crystal's result", "program": "VASP 6.6.1, with our DFT code and pydefect 0.10.1 for a charged supercell's images", "known_error": "In our tests on 16 lines of oxides with a gap, 11 shifts were 0.4 to 1.5 eV above the measured ones, by 1.1 on average, and the others, which were Ti's and those of the narrow-gap Bi₂O₂Se, were up to 0.8 below them."}, "notes": ["The hole leaves the supercell charged. The screening part includes a correction of +0.54 eV for its periodic images, with the electrons' permittivity of 3.5 to 4.2 that our DFT code gives in r²SCAN.", "Counted from the valence band's top, as the known error's measurements of such crystals are too, a shift tells as much of that top as of the atom's charge. Counted from the Fermi level, as most spectra are, the line would lie higher by up to that top's real distance from the conduction band. The top is r²SCAN's, whose error differs between kinds of state, so a small shift between two crystals with unlike tops may be the functional's.", "A positive shift is a higher binding energy than the reference's. The initial-state part is from the level's depth in the ground state, and the screening part is positive where the hole is screened less well than in the reference. Satellites, vibrations and surfaces are left out.", "The level's depth is from the crystal's own cell, and the screening part from two runs of the supercell with the same settings, with the hole and without. There the hole's atom is a species of its own, and the others may have softer PAW files.", "The reference was calculated at its measured structure.", "The remaining notes are on the crystal's structure and ground state.", "The gap in r²SCAN is typically 20 to 30% too narrow, by our tests."], "structure": {"cell": {"a": 5.262, "b": 9.082, "c": 9.61}, "sites": [["Sn", "4a", 0.1719, 0.0988, 0.5003], ["Sn", "4a", 0.1907, 0.6794, 0.7091], ["C", "4a", 0.2611, 0.3567, 0.7382], ["O", "4a", 0.0193, 0.5885, 0.2129], ["O", "4a", 0.0666, 0.4412, 0.752], ["O", "4a", 0.1811, 0.697, 0.9279], ["O", "4a", 0.2327, 0.2162, 0.7499]], "relaxed_in": "r²SCAN", "starting_structure": "a guess, made by putting other elements into another crystal's structure, and relaxing or resizing it with learned potentials"}, "values": {"binding_energy_from_the_valence_band_top_eV": 288.02, "binding_energy_shift_eV": 3.62, "initial_state_part_eV": 2.46, "screening_part_eV": 1.16, "counted_from": "the valence band's top", "reference_counted_from": "the Fermi level"}, "ground_state": {"method": "r²SCAN", "program": "our DFT code", "energy_above_hull_meV_per_atom": 220, "magnetic_order": "none"}, "run_times": {"this_property": ["Our DFT code, r²SCAN DFPT permittivity and Born charges with their ground state (28 atoms, 24 k-points, further k-points of its own for the field's response): 25 s on 16 vCPUs (AMD EPYC).", "pydefect, image-charge correction: 2 s on 4 vCPUs (AMD EPYC).", "Its runs, timed or not, include those on its reference."]}}